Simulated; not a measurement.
{"formula": "Sr2LaBiO6", "space_group": "P2_1/c", "property": "electric field gradients and quadrupole couplings", "method": {"name": "r²SCAN", "program": "dft", "known_error": "In our tests on 74 crystals, 83 quadrupole couplings of various elements lay typically 10% from the measured ones, and within 25% four times in five, though small ones can be far off."}, "notes": ["The gradients are for atoms at rest. Vzz is the tensor's principal value of largest size. A coupling is the size of eQVzz/h, for the isotope's tabulated quadrupole moment Q (Stone, IAEA, INDC(NDS)-0833, 2021, and for Bi arXiv:2503.19488). A site's number counts its element's sites in the structure's order. The gradients are calculated with harder PAW data than usual, which can change the gradients at elements other than Bi by about a tenth.", "Spin–orbit coupling is left out, which can move the gradients at and beside Bi. In our tests it moved some heavy elements' by next to nothing, and Bi's in Bi₂Se₃ by over half.", "The remaining notes are on the crystal's structure and ground state.", "The gap in r²SCAN is typically 20 to 30% too narrow, by our tests."], "caution": "Some of these results are doubtful; see the notes after them.", "structure": {"cell": {"a": 5.986, "b": 6.184, "c": 10.441, "beta": 124.68}, "sites": [["Sr", "4e", 0.2628, 0.0493, 0.7484], ["La", "2a", 0, 0, 0], ["Bi", "2d", 0.5, 0, 0.5], ["O", "4e", 0.1603, 0.0468, 0.2675], ["O", "4e", 0.2681, 0.6883, 0.0521], ["O", "4e", 0.3797, 0.2186, 0.0624]], "relaxed_in": "r²SCAN", "starting_structure": "a calculated one from the Materials Project"}, "values": {"sites": {"Sr": {"Vzz_1e21_V_per_m2": -5.74, "asymmetry": 0.38, "isotope": "87Sr", "quadrupole_coupling_size_MHz": 42.3, "highest_NQR_line_MHz": 6.97}, "La": {"Vzz_1e21_V_per_m2": 4.58, "asymmetry": 0.87, "isotope": "139La", "quadrupole_coupling_size_MHz": 22.8, "highest_NQR_line_MHz": 4.49}, "Bi": {"Vzz_1e21_V_per_m2": 4.44, "asymmetry": 0.74, "Vzz_axis": "at 70° to its shortest bond (to O)", "isotope": "209Bi", "quadrupole_coupling_size_MHz": 45.4, "highest_NQR_line_MHz": 7.21}, "O1": {"Vzz_1e21_V_per_m2": 8.72, "asymmetry": 0.1, "isotope": "17O", "quadrupole_coupling_size_MHz": 5.4, "highest_NQR_line_MHz": 1.62}, "O2": {"Vzz_1e21_V_per_m2": 8.33, "asymmetry": 0.28, "isotope": "17O", "quadrupole_coupling_size_MHz": 5.16, "highest_NQR_line_MHz": 1.52}, "O3": {"Vzz_1e21_V_per_m2": 8.34, "asymmetry": 0.3, "isotope": "17O", "quadrupole_coupling_size_MHz": 5.16, "highest_NQR_line_MHz": 1.52}}}, "ground_state": {"method": "r²SCAN", "program": "dft", "energy_above_hull_meV_per_atom": 0, "magnetic_order": "none"}, "notes_on_the_results": {"notes": ["By Löwdin's projections, Bi's p orbital along the axis of Vzz holds 0.56 electrons, and the two across it 0.57 each on average. These counts move charge from anions to cations, so they compare only between sites with like neighbours, and to about 0.03 electron. In our tests an imbalance of under 0.2 electron followed the gradient poorly.", "Where the asymmetry is near 1, Vzz's sign and axis say little.", "The remaining notes are on the crystal's structure and ground state.", "Learned potentials relaxed some other structures of this formula and put them higher, and DFT didn't calculate them, so one may still be lower."]}, "run_times": {"this_property": ["r²SCAN single point with electric field gradients (20 atoms, 120 k-points, 800 eV cutoff): 21 s on 16 vCPUs (AMD EPYC).", "r²SCAN single point (20 atoms, 120 k-points): 12 s on 16 vCPUs (AMD EPYC).", "Together these used 8.8 vCPU-minutes."]}}